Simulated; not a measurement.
{"step": "Si–Si + H₂ → Si–H + H–Si", "site": "a vacancy of O", "place": "5.2 Å into the amorphous SiO₂ from interface 1, the Si face, (0001), of 4H-SiC under SiO₂", "stack": "SiO₂ on the polar faces of 4H-SiC", "series": ["the reactions of one O vacancy (at O221, a vacancy of O) in a stack of SiO₂ on the polar faces of 4H-SiC, by the reagent", "the step Si–Si + H₂ → Si–H + H–Si, at the O vacancy of amorphous SiO₂ in a stack of SiO₂ on the polar faces of 4H-SiC, by its depth at interface 1, the Si face, (0001), of 4H-SiC under SiO₂"], "model": "The clean cell has 282 atoms and is 11.1 × 11.1 Å in the plane. It repeats 15 Å of 4H-SiC and 11 Å of amorphous SiO₂, with no vacuum. In the plane the 4H-SiC has r²SCAN's lattice constant (a = 3.078 Å). The film is one small, fully bonded network of about 2.2 g/cm³, which stands in for the glass. Interface 1 has 11 Si–O bonds to the film, with one C adatom on three Si. Interface 2 has eight C–Si and three C–O bonds to the film. The cell is one of 48 networks that were annealed by switching bonds under a model of springs, with eight H atoms on chosen sorts of site. The learned potential PET-MAD relaxed the lowest, and r²SCAN chose among eight for a low energy, a clean gap, a small field in the channel and a usual density. The cell was aged until 47 anneals and pushes with PET-MAD proposed nothing that r²SCAN put 0.01 eV lower. r²SCAN then relaxed its atoms and its period. A real interface has many local structures, and this is only one.", "method": "Plane-wave PAW DFT in our DFT code, with waves that fade out about a cutoff of 510 eV and end at 561, the one k-point (¼, ¼, ¼) and 0.01 eV of Gaussian smearing. A model of springs sketched routes for this step, with its possible partners and the sides from which they meet. A learned potential followed those, and proposed 4 routes. The meta-GGA r²SCAN took a single point at each one's top, and relaxed the ends of the lowest 3, with all atoms free in a fixed lattice. It ran a climbing-image nudged elastic band of five inner images on 3 of them, and the one with about the lowest top is given, with a preference for the named bonds and for low ends. The screened hybrid HSE06 then relaxed that route's ends and band again. The values in the double range-separated hybrid HISS are single points on HSE06's structures. The values in r²SCAN+rVV10 and the GGA RPBE are single points on r²SCAN's structures. The periodic images of each stage's fitted dipole are removed by this study's own model of layered dielectrics. Every functional's start, top and end were solved with a search for lower electronic states. This is one step at one site of one model, and another mechanism can be lower. The energies have no vibrations, tunnelling or temperature.", "known_errors": "Against 10 measured activation energies of H₂'s reaction with dangling bonds and of the H's loss, with zero-point terms, HSE06 was 0.35 eV off on average (16% of their size). That missed our marks, but beat predicting no change between like cases. The others' mean misses were: HISS 0.36 eV (17%), r²SCAN 0.39 eV (18%). At the Si and Ge of a channel, its barriers counted from H₂ in the gas were on average 0.33 eV too low (21%), and its energies to free an H atom 0.48 eV too high (18%). Some of the measured barriers count from H₂ dissolved in the oxide, which could move that first error by 0.1 eV (6%) either way. Those are all in Si, SiGe, SiC or SiO₂, and no other material's, passivant's or step's energy was checked. In 162 cases drawn at random, a wider search from another seed found a top over 0.1 eV lower in r²SCAN for 11, by up to 1.05 eV (65% of its barrier). In 124 cases, VASP's r²SCAN barrier on the same structures differed by 0.01 eV on average (0.9%). A site alone was relaxed once from the clean stack's structure, with no search for lower forms. ", "conventions": "The reaction energy is the end's less the start's. Each is this route's own local minimum, with the reactants or the products side by side, and their lowest form can lie well under it. Atoms keep their numbers in the clean stack, but for added ones and the site's own H, which follow those, and z runs across the layers. Each near atom is given in one periodic image, so a bond may cross the cell's edge. An IAO charge is an atom's charge in our DFT code's intrinsic atomic orbitals.", "bonds_in_HSE06": {"broken": ["Si202–Si217", "H283–H284"], "formed": ["Si202–H284", "Si217–H283"]}, "barrier_eV": {"HSE06": 2.02, "HISS": 2.08, "r²SCAN": 2.0, "r²SCAN+rVV10": 2.01, "RPBE": 2.23}, "reverse_barrier_eV": {"HSE06": 3.35, "HISS": 3.7, "r²SCAN": 3.27, "r²SCAN+rVV10": 3.25, "RPBE": 2.91}, "reaction_energy_eV": {"HSE06": -1.33, "HISS": -1.62, "r²SCAN": -1.27, "r²SCAN+rVV10": -1.24, "RPBE": -0.68}, "eV over the neutral site alone and H₂ in the gas": {"start": {"HSE06": 0.14, "HISS": 0.09, "r²SCAN": 0.08, "r²SCAN+rVV10": -0.03, "RPBE": 0.38}, "top": {"HSE06": 2.16, "HISS": 2.17, "r²SCAN": 2.08, "r²SCAN+rVV10": 1.98, "RPBE": 2.61}, "end": {"HSE06": -1.19, "HISS": -1.53, "r²SCAN": -1.19, "r²SCAN+rVV10": -1.27, "RPBE": -0.3}}, "agreement_of_the_functionals": {"spread_of_the_barrier": "0.23 eV, or 11% of HSE06's barrier", "all_give_the_reaction_energy_one_sign": true}, "paths": {"HSE06": {"distance_along_it_angstrom": [0.0, 1.03, 1.52, 2.76, 3.83, 5.18, 6.55], "uncorrected_energy_eV": [0.0, 0.01, 0.05, 0.62, 2.02, -0.75, -1.33], "lengths_angstrom": {"Si202–Si217": [2.6, 2.6, 2.62, 2.75, 3.1, 3.58, 3.65], "Si202–H284": [3.97, 3.12, 2.79, 2.22, 1.69, 1.47, 1.46], "Si217–H283": [3.34, 3.21, 3.02, 2.41, 1.93, 1.44, 1.45], "H283–H284": [0.74, 0.74, 0.74, 0.75, 1.0, 1.9, 2.14]}}, "r²SCAN": {"distance_along_it_angstrom": [0.0, 0.97, 1.82, 3.02, 4.09, 5.01, 5.93], "uncorrected_energy_eV": [0.0, 0.1, 0.52, 2.0, -0.25, -1.09, -1.27], "lengths_angstrom": {"Si202–Si217": [2.6, 2.63, 2.73, 3.09, 3.47, 3.66, 3.63], "Si202–H284": [3.31, 2.67, 2.3, 1.69, 1.48, 1.46, 1.46], "Si217–H283": [3.26, 2.89, 2.46, 1.93, 1.45, 1.44, 1.45], "H283–H284": [0.74, 0.74, 0.74, 1.01, 1.83, 2.03, 2.16]}}}, "hydrogen's_vibrations_in_r²SCAN": {"moving_atoms_with_all_others_held": ["H283", "H284"], "harmonic_modes_per_cm": {"start": [111, 207, 267, 316, 417, 4440], "top": ["1122i", 683, 1080, 1150, 1692, 1903], "end": [752, 805, 868, 1028, 2313, 2351], "H₂ in the gas": [4437]}, "zero_point_energy_to_add_eV": {"barrier": {"H": 0.046, "D": 0.033}, "top_over_H₂_in_the_gas": {"H": 0.13, "D": 0.09}, "reverse_barrier": {"H": -0.1, "D": -0.071}, "reaction_energy": {"H": 0.146, "D": 0.103}}}, "rates": {"about": "Estimates as (kT/h) exp(−barrier/kT), with any zero-point term above, and with no entropy or tunnelling. They are for atoms that already lie as at that end, so the supply of a reactant isn't in them. A barrier under 0.15 eV has none, nor has a path with no top between its ends, or an end that is held or that lies over a dip. The isotope ratio is from the harmonic partition functions of the modes above. An error of 0.1 eV is a factor of 18 at 125 °C, and of 6 at 400 °C.", "forward at 125 °C": {"log10_per_second": {"HSE06": -13.2, "HISS": -14.0, "r²SCAN": -13.0, "r²SCAN+rVV10": -13.1, "RPBE": -15.9}, "spread_in_decades": 2.9, "rate_over_that_with_D_for_every_moving_H": 1.7}, "forward at 400 °C": {"log10_per_second": {"HSE06": -2.3, "HISS": -2.8, "r²SCAN": -2.2, "r²SCAN+rVV10": -2.2, "RPBE": -3.9}, "spread_in_decades": 1.7, "rate_over_that_with_D_for_every_moving_H": 1.9}, "reverse at 125 °C": {"log10_per_second": {"HSE06": -28.2, "HISS": -32.6, "r²SCAN": -27.2, "r²SCAN+rVV10": -27.0, "RPBE": -22.7}, "spread_in_decades": 9.9, "rate_over_that_with_D_for_every_moving_H": 2.6}, "reverse at 400 °C": {"log10_per_second": {"HSE06": -11.2, "HISS": -13.8, "r²SCAN": -10.6, "r²SCAN+rVV10": -10.4, "RPBE": -7.9}, "spread_in_decades": 5.9, "rate_over_that_with_D_for_every_moving_H": 1.9}}, "electrons_in_HSE06": {"gap of 4H-SiC, eV": 3.13, "start": {"iao_charges": {"H283": -0.01, "H284": 0.0, "Si217": 1.39, "Si202": 1.43}, "localised orbitals over the valence edge of 4H-SiC": [{"eV": -1.72, "spin": "both", "filling": 1.0, "largest_shares": {"Si217": 0.17, "Si202": 0.16, "O268": 0.05, "O239": 0.05}}]}, "top": {"iao_charges": {"H283": 0.03, "H284": -0.07, "Si217": 1.26, "Si202": 1.61}, "localised orbitals over the valence edge of 4H-SiC": [{"eV": 0.24, "spin": "both", "filling": 1.0, "largest_shares": {"Si217": 0.28, "H284": 0.22, "H283": 0.18, "O267": 0.05}}]}, "end": {"iao_charges": {"H283": -0.18, "H284": -0.19, "Si217": 1.58, "Si202": 1.6}}}, "ends_in_HSE06": {"start": [{"atom": "H283", "bonds_angstrom": {"H284": 0.742}}, {"atom": "H284", "bonds_angstrom": {"H283": 0.742}}, {"atom": "Si217", "bonds_angstrom": {"O236": 1.646, "O239": 1.655, "O267": 1.668, "Si202": 2.598}, "bond_angles_degrees": [97.2, 99.5, 105.7, 115.7, 116.6, 122.8]}, {"atom": "Si202", "bonds_angstrom": {"O268": 1.623, "O243": 1.641, "O265": 1.645, "Si217": 2.598}, "bond_angles_degrees": [102.8, 104.2, 104.4, 108.3, 116.4, 119.4]}], "end": [{"atom": "H283", "bonds_angstrom": {"Si217": 1.452}}, {"atom": "H284", "bonds_angstrom": {"Si202": 1.457}}, {"atom": "Si217", "bonds_angstrom": {"H283": 1.452, "O236": 1.598, "O239": 1.645, "O267": 1.648}, "bond_angles_degrees": [105.1, 106.8, 108.8, 110.2, 110.2, 115.2]}, {"atom": "Si202", "bonds_angstrom": {"H284": 1.457, "O268": 1.611, "O265": 1.624, "O243": 1.625}, "bond_angles_degrees": [103.4, 103.8, 108.3, 108.8, 116.4, 116.7]}]}, "near_atoms_in_HSE06_angstrom": {"start": {"H284": [1.33, 1.52, 0.94], "H283": [1.22, 1.23, 0.26], "Si202": [-0.78, -1.41, -0.71], "O265": [-1.71, -0.15, -0.2], "O243": [-0.12, -2.13, 0.61], "O239": [2.34, -0.58, -1.08], "Si217": [1.24, -0.95, -2.27], "O251": [-0.03, 0.11, 3.04], "O223": [-2.05, 2.36, 0.41], "O269": [-0.05, 2.99, -1.19], "Si192": [-2.84, 1.03, -0.09], "O268": [-1.85, -2.52, -1.22], "Si216": [-1.05, 3.54, -0.03], "O267": [1.0, 0.21, -3.44], "Si208": [0.2, -3.5, 1.39], "Si206": [1.47, 0.17, 3.61], "O190": [-1.61, 1.49, -3.4], "O282": [-2.42, -0.77, 3.03], "O266": [2.19, 1.51, 3.08], "Si197": [3.91, -0.41, -0.62], "O227": [-3.42, 1.37, -1.55], "O280": [2.4, 2.51, -2.12], "Si193": [1.34, 3.64, -1.7], "O260": [-0.09, 4.13, 1.15], "O236": [1.95, -2.12, -3.18], "Si207": [-2.75, -3.14, -2.39], "O229": [-2.44, -2.22, -3.67], "Si219": [0.97, 0.41, -5.06], "O254": [4.73, -1.59, -1.33], "O225": [0.56, -1.0, -5.79], "Si220": [2.99, -2.9, -4.16]}, "top, those over 0.1 Å from the start": {"H284": [0.0, 0.0, 0.0], "H283": [0.24, -0.39, -0.89], "Si202": [-1.0, -1.3, -0.38], "O265": [-2.22, -0.28, -0.04], "O243": [-0.28, -2.14, 0.81], "O239": [2.44, -0.55, -1.15], "Si217": [1.35, -0.94, -2.37], "O269": [0.04, 2.94, -1.15], "Si192": [-3.02, 1.13, -0.04], "O268": [-1.74, -2.46, -1.22], "O267": [1.13, 0.26, -3.5], "Si208": [0.14, -3.54, 1.46], "O190": [-1.59, 1.47, -3.29], "O227": [-3.5, 1.5, -1.53], "O280": [2.5, 2.54, -2.06], "O236": [2.1, -2.09, -3.26], "Si207": [-2.65, -3.1, -2.38], "Si220": [3.12, -2.93, -4.2]}, "end, those over 0.1 Å from the start": {"H284": [-0.28, -0.32, -0.82], "H283": [0.4, -1.79, -2.21], "Si202": [-1.22, -1.24, -0.2], "O265": [-2.42, -0.28, 0.32], "O243": [-0.42, -2.09, 0.94], "Si217": [1.57, -0.99, -2.53], "Si192": [-3.08, 1.17, 0.06], "O268": [-1.84, -2.39, -1.15], "O267": [1.15, 0.27, -3.51], "Si208": [0.08, -3.51, 1.51], "O266": [2.04, 1.54, 3.11], "O280": [2.47, 2.58, -2.06], "O236": [2.53, -1.91, -3.42], "Si207": [-2.67, -3.08, -2.33], "Si219": [1.06, 0.44, -5.11], "Si220": [3.33, -2.97, -4.3]}}, "other_routes_in_r²SCAN": ["Its top lies 0.02 eV over the given one's.", "Its top lies 0.03 eV over the given one's."], "run_times": ["r²SCAN relaxation in our DFT code (282 atoms): 48 s on 16 vCPUs (AMD EPYC).", "r²SCAN single point with a search for lower states in our DFT code, 5 runs (281 to 283 atoms): 100 to 375 s each on 16 vCPUs (AMD EPYC, Intel Xeon).", "sketches of the reaction's routes from a model of springs: 5 s on 2 vCPUs (AMD EPYC).", "searches for saddles and their ends with a learned potential, and not DFT (283 atoms): 59 s on one shared H100.", "r²SCAN single point in our DFT code, 4 runs (283 atoms): 47 to 87 s each on 16 vCPUs (AMD EPYC 9755, Intel Xeon).", "r²SCAN relaxation of a reaction's end in our DFT code, 7 runs (281 to 283 atoms): 70 to 256 s each on 16 vCPUs (AMD EPYC, AMD EPYC 9755, Intel Xeon).", "r²SCAN elastic band in our DFT code, 3 runs (283 atoms): 1,398 to 1,943 s each on 16 vCPUs (AMD EPYC 9755, Intel Xeon).", "HSE06 relaxation in our DFT code (282 atoms): 221 s on 16 vCPUs (AMD EPYC).", "HSE06 single point with a search for lower states in our DFT code (282 atoms): 29 s on one H200.", "HSE06 relaxation of a reaction's end in our DFT code, 2 runs (283 atoms): 275 to 644 s each on 16 vCPUs (Intel Xeon, Intel Xeon 6975P-C).", "HSE06 elastic band in our DFT code (283 atoms): 2,627 s on 32 vCPUs (Intel Xeon).", "HSE06 single point with a search for lower states in our DFT code, 4 runs (281 to 283 atoms): 30 to 32 s each on one H100.", "HSE06 relaxation of a reaction's end in our DFT code (281 atoms): 15 s on one H100.", "HISS single point with a search for lower states in our DFT code, 4 runs (281 to 283 atoms): 45 to 49 s each on one H100.", "HISS single point with a search for lower states in our DFT code (282 atoms): 53 s on one H200.", "RPBE single point with a search for lower states in our DFT code, 5 runs (281 to 283 atoms): 67 to 241 s each on 16 vCPUs (AMD EPYC, Intel Xeon).", "r²SCAN+rVV10 single point with a search for lower states in our DFT code, 5 runs (281 to 283 atoms): 80 to 332 s each on 16 vCPUs (AMD EPYC, Intel Xeon).", "r²SCAN displacements of hydrogen in our DFT code, 3 runs (283 atoms): 233 to 571 s each on 16 vCPUs (AMD EPYC, Intel Xeon)."]}